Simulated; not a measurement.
{"formula": "CrPTe", "space_group": "P2_13", "property": "dielectric response", "method": {"name": "r²SCAN finite displacements for the vibrations and the Born charges, by forces and Berry phases, and PBEsol+U (U = 2.8 eV on Cr) perturbation theory for the electronic permittivity, at 0 K, in its magnetic order", "program": "dft", "known_error": "In our tests on magnetic insulators, nearly all with a U, PBEsol's electronic permittivity on its own structures was typically 17% above the measured one (17 crystals, whose mean errors ran from 5 to 40%), and in CrN, where it stood in as it does here, both permittivities were about 35% above those of one measured film."}, "notes": ["The indices and the reflectance, at normal incidence, hold well below the gap and above the vibrations, and the polarisability is by Clausius and Mossotti's relation.", "Tensors have x along a and y in the plane of a and b, and a Born tensor is that of the atom at its site's listed position, with a row for each direction of the field.", "The listed frequencies are harmonic, at Γ and transverse, with each degenerate set given once. Stability away from Γ wasn't calculated.", "The static permittivity is for a cell that keeps its shape, so it leaves out any part from a piezoelectric strain.", "The values leave out spin–orbit coupling.", "The remaining notes are on the crystal's structure and ground state.", "r²SCAN can choose the wrong magnetic order, or give one to a crystal that really has none."], "caution": "Some of these results are doubtful; see the notes after them.", "values": {"static_permittivity": 20.8, "electronic_permittivity": 20.2, "ionic_permittivity": 0.62, "refractive_index": 4.49, "principal_refractive_indices": [4.491, 4.491, 4.491], "birefringence": 0.0, "reflectance_below_the_gap": 0.404, "electronic_polarisability_Å3_per_formula_unit": 12.6, "static_permittivity_tensor": [[20.8, 0, 0], [0, 20.8, 0], [0, 0, 20.8]], "electronic_permittivity_tensor": [[20.2, 0, 0], [0, 20.2, 0], [0, 0, 20.2]], "born_charges_e": [{"site": "Cr", "mean": 0.45, "tensor": [[0.45, -0.31, -0.45], [-0.45, 0.45, -0.31], [-0.31, -0.45, 0.45]]}, {"site": "P", "mean": -0.35, "tensor": [[-0.35, 0.63, 0.26], [0.26, -0.35, 0.63], [0.63, 0.26, -0.35]]}, {"site": "Te", "mean": -0.1, "tensor": [[-0.1, 0.53, 0.38], [0.38, -0.1, 0.53], [0.53, 0.38, -0.1]]}], "infrared_active_frequencies_cm-1": [102, 133, 183, 205, 228, 290, 310, 333], "permittivity_that_each_adds": [0.29, 0.08, 0.0, 0.02, 0.01, 0.05, 0.16, 0.0], "other_optical_frequencies_cm-1": [105, 105, 196, 217, 301, 326], "highest_polar_longitudinal_frequency_cm-1": 333}, "structure": {"cell": {"a": 6.247}, "sites": [["Cr", "4a", 0.024, 0.024, 0.024], ["P", "4a", 0.6148, 0.6148, 0.6148], ["Te", "4a", 0.3833, 0.3833, 0.3833]], "relaxed_in": "r²SCAN", "starting_structure": "a guess, made by putting other elements into a known structure and scaling its cell"}, "ground_state": {"method": "r²SCAN", "program": "dft", "energy_above_hull_meV_per_atom": 61, "magnetic_order": "ferromagnetic"}, "notes_on_the_results": {"notes": ["Perturbation theory here doesn't take r²SCAN with spin, so the electronic permittivity is PBEsol+U's, on the same structure. HSE06 gave no electronic permittivity. The response to a field didn't converge with the k-points of our usual mesh, and no finer one was run. So PBEsol stood in for HSE06, with a U of 2.8 eV on Cr. In our tests PBEsol+U's value was 8 to 34% above HSE06's in seven magnets, and 81% in one with a narrow gap, so it doesn't compare well with another crystal's in HSE06.", "Of the 0.62 that the ions add to the mean permittivity, 0.29 comes from the vibration at 102 cm⁻¹ (kinetic energy 77% Te and 15% Cr), 0.16 from that at 310 cm⁻¹ (63% P and 35% Cr) and 0.08 from that at 133 cm⁻¹ (92% Te). The polar vibrations' mean frequency, weighted by what each adds and taken over inverse squares, is 132 cm⁻¹.", "The lowest optical vibration's kinetic energy is 77% Te and 15% Cr, and the highest one's 84% P.", "With so narrow a gap the electronic permittivity can be far off.", "For comparison, the crystal was relaxed again and calculated wholly in PBEsol, with a U of 2.8 eV on Cr. Its volume there is 2.1% smaller. Its gap on the k-mesh is then 0.60 eV. That gives a mean electronic permittivity of 19.65 and a static one of 20.3, with the lowest vibration at 97 cm⁻¹. That relaxation, and any run in PBEsol with phonons or Berry phases, count in this record's times, but not in its values.", "A separate calculation in HSE06, on the structure that is given, and free to go on to a finer k-mesh, gave a mean electronic permittivity of 14.76.", "The remaining notes are on the crystal's structure and ground state.", "Without a U, the gap in r²SCAN of a compound with moments on an open d shell can be several times too narrow."]}, "run_times": {"this_property": ["r²SCAN finite-difference Γ-point phonons with their ground state (12 atoms, 5×5×5 k-mesh, spin-polarised): 73 s on 16 vCPUs (AMD EPYC).", "r²SCAN single point with Berry-phase polarisation (12 atoms, 6×6×6 k-mesh, spin-polarised): 41 s on 4 vCPUs (Intel Xeon).", "r²SCAN single point with Berry-phase polarisation, 6 runs (12 atoms, 6×6×6 k-mesh, spin-polarised): 25 s to 2.0 min each on 16 vCPUs, summing to 5.2 min.", "HSE06 single point (12 atoms, 32 k-points, spin-polarised): 29 s on 16 vCPUs (AMD EPYC).", "HSE06 DFPT permittivity and Born charges with their ground state (12 atoms, 32 k-points, 144-point k-mesh for the field's response in a reduced basis, 2×2×2 k-mesh for the exact exchange in that response, spin-polarised): 51 min on 32 vCPUs (Intel Xeon).", "PBEsol+U single point, 9 runs (12 atoms, spin-polarised): from 10 s to 37 s (both of those: 54 k-points) on 4 vCPUs (Intel Xeon), summing to 4.2 min.", "PBEsol+U search for the lowest filling of the orbitals (12 atoms, 3×3×3 k-mesh, spin-polarised, light settings): 11 s on 4 vCPUs (Intel Xeon).", "PBEsol+U single point with band energies, 8 runs (12 atoms, 250 k-points, spin-polarised): from 25 s (bands at 14 k-points) to 44 s (bands at 38 k-points) on 4 vCPUs (Intel Xeon), summing to 4.8 min.", "PBEsol+U single point with band energies, 2 runs (12 atoms, 250 k-points, bands at 60 k-points, spin-polarised): 11 to 18 s each on 16 vCPUs.", "PBEsol+U DFPT permittivity and Born charges with their ground state (12 atoms, 5×5×5 k-mesh, 7×7×7 k-mesh for the density and further k-points of its own for the field's response, spin-polarised): 64 s on 16 vCPUs (AMD EPYC).", "PBEsol+U relaxation (12 atoms, 5×5×5 k-mesh, spin-polarised, 5 steps): 36 s on 4 vCPUs (Intel Xeon).", "PBEsol+U DFPT Γ-point phonons, permittivity and Born charges with their ground state (12 atoms, 5×5×5 k-mesh, 7×7×7 k-mesh for the density and further k-points of its own for the field's response, spin-polarised): 91 s on 16 vCPUs (AMD EPYC).", "Together these used 31 vCPU-hours."]}}